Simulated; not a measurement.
{"formula": "Sc2Ag2In", "space_group": "P4/mbm", "property": "relaxed structure and formation energy", "method": {"name": "r²SCAN", "program": "dft", "known_error": "On alloys and other crystals with few anions or none in our tests, it missed measured formation enthalpies by 0.05 eV per atom and volumes by 1.5% on average. Its competing phases and elements may have used any of our builds. Put on one zero, their energies agreed within 0.13 meV per atom in nine of ten, but about one magnetic run in fifty ended in another state."}, "notes": ["A learned potential took the relaxation's first steps, and DFT finished it. No distortion of lower symmetry was looked for, except any that an order of spins or orbitals brings, so the crystal may be unstable against one.", "The hull is built from a list of measured and predicted phases of these elements, in the same method. Most of those were relaxed by a learned potential and then loosely by DFT, which in a few left the potential's cell as it was.", "In our tests the cohesive energies of 22 transition metals missed by 0.4 eV per atom on average, and a compound carries its elements' errors in proportion.", "The states at the Fermi level are averaged over about 0.1 eV.", "The formation energy is relative to hcp Sc (ferromagnetic in r²SCAN, unlike the real metal; the moments lower that metal by about 40 meV per Sc atom), fcc Ag and tetragonal In.", "Our list of phases has no other structure of this formula, so none was compared."], "values": {"formation_energy_eV_per_atom": -0.349, "energy_above_hull_meV_per_atom": 49, "cohesive_energy_eV_per_atom": 3.59, "band_gap_eV": 0.0, "states_at_fermi_level_per_eV_per_atom": 0.63, "unenhanced_sommerfeld_coefficient_mJ_per_K2_per_mol_of_atoms": 1.49, "density_g_per_cm3": 6.79, "volume_Å3_per_atom": 20.55, "magnetic_order": "none", "dimensions_of_bonding": 3, "is_polar": false, "nearest_neighbours_Å": {"Ag–Ag": 2.78, "Sc–Ag": 2.82, "Ag–In": 2.99}, "neighbours": {"Sc": "6 Ag (2 at 2.82 and 4 at 2.88 Å), 4 In at 3.34 Å and 3 Sc (2 at 3.54 and 1 at 3.61 Å)", "Ag": "1 Ag at 2.78 Å, 6 Sc (2 at 2.82 and 4 at 2.88 Å) and 2 In at 2.99 Å", "In": "4 Ag at 2.99 Å, 8 Sc at 3.34 Å and 2 In at 3.54 Å"}, "lowest_mixture_of_other_formulas": [{"formula": "ScAg2", "space_group": "I4/mmm", "share_of_atoms": 0.6, "formation_energy_eV_per_atom": -0.292, "structure_is_from": "the Materials Project"}, {"formula": "ScIn", "space_group": "P4/mmm", "share_of_atoms": 0.4, "formation_energy_eV_per_atom": -0.556, "structure_is_from": "the Materials Project"}], "energy_above_that_mixture_meV_per_atom": 49}, "structure": {"cell": {"a": 7.623, "c": 3.537}, "sites": [["Sc", "4g", 0.1674, 0.6674, 0], ["Ag", "4h", 0.3709, 0.8709, 0.5], ["In", "2b", 0, 0, 0.5]], "relaxed_in": "r²SCAN", "before_relaxation": {"source": "a calculated one from the Alexandria database", "space_group": "P4/mbm", "cell": {"a": 7.642, "c": 3.599}, "sites": [["Sc", "4g", 0.1673, 0.6673, 0], ["Ag", "4h", 0.3705, 0.8705, 0.5], ["In", "2b", 0, 0, 0.5]]}}, "notes_on_the_results": {"notes": ["The relaxed crystal is itself among the listed phases, one built by analogy with a form of Sc₂Cu₂In.", "No lower state came from starting with parallel or opposed spins."]}, "run_times": {"relaxation_and_ground_state": ["The learned potential PET-MAD, first guess at the structure, which DFT may not use (10 atoms): 9 s on 4 vCPUs (Intel Xeon).", "r²SCAN single point, 9 runs (10 atoms): from 8 s (160 k-points, light settings) to 29 s (160 k-points, spin-polarised, light settings) on 4 vCPUs (AMD EPYC), summing to 2.3 min.", "r²SCAN single point, 3 runs (20 atoms, 96 k-points, spin-polarised, light settings): 12 to 24 s each on 16 vCPUs (AMD EPYC), summing to 49 s.", "r²SCAN relaxation (10 atoms, 192 k-points, 6 steps): 12 s on 16 vCPUs (AMD EPYC).", "r²SCAN single point with band energies (10 atoms, 275 k-points, bands at 128 k-points): 10 s on 16 vCPUs (AMD EPYC).", "Together these used 29 vCPU-minutes."]}}